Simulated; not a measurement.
{"formula": "Fe2SiO4", "space_group": "R-3", "property": "electric field gradients and quadrupole couplings", "method": {"name": "r²SCAN+U (U = 2.5 eV on Fe)", "program": "dft", "known_error": "In our tests on 74 crystals, none a known magnet or with a U, 83 quadrupole couplings lay typically 10% from the measured ones, but small ones can be far off, and in four salts with nearly degenerate d orbitals Fe's Mössbauer splittings were mostly 1.6 to 3 times too large."}, "notes": ["The gradients are for atoms at rest. Vzz is the tensor's principal value of largest size. A coupling is the size of eQVzz/h, for the isotope's tabulated quadrupole moment Q (Stone, IAEA, INDC(NDS)-0833, 2021). A site's number counts its element's sites in the structure's order.", "The remaining notes are on the crystal's structure and ground state.", "The measured crystal that matches it was made under high pressure, and may be only metastable at normal pressure.", "A real form can lie above another if it is made at high pressure or temperature. DFT can also misrank two forms, as r²SCAN puts rutile above anatase, and hcp Co above bcc.", "In our tests on oxides, the gap in r²SCAN with a U missed measured ones by 0.5 eV on average, and was about as often too wide as too narrow.", "r²SCAN+U can choose the wrong magnetic order, or give one to a crystal that really has none.", "With a U, an order of the d orbitals can distort a crystal far more than it really does."], "caution": "The crystal's structure or ground state is in some doubt; see the notes after the results.", "values": {"sites": {"Fe1": {"Vzz_1e21_V_per_m2": -17.2, "asymmetry": 0.0}, "Fe2": {"Vzz_1e21_V_per_m2": 15.4, "asymmetry": 0.63}, "Si": {"Vzz_1e21_V_per_m2": -0.3, "asymmetry": 0.0}, "O1": {"Vzz_1e21_V_per_m2": 7.0, "asymmetry": 0.0, "Vzz_axis": "along c (towards a neighbouring Si)", "isotope": "17O", "quadrupole_coupling_size_MHz": 4.33, "highest_NQR_line_MHz": 1.3}, "O2": {"Vzz_1e21_V_per_m2": 6.83, "asymmetry": 0.05, "Vzz_axis": "towards a neighbouring Si", "isotope": "17O", "quadrupole_coupling_size_MHz": 4.23, "highest_NQR_line_MHz": 1.27}}}, "structure": {"cell": {"a": 5.819, "c": 14.362}, "sites": [["Fe", "3a", 0, 0, 0], ["Fe", "9d", 0.5, 0, 0.5], ["Si", "6c", 0, 0, 0.375], ["O", "6c", 0, 0, 0.2604], ["O", "18f", 0.0243, 0.5063, 0.2529]], "relaxed_in": "r²SCAN+U (U = 2.5 eV on Fe)", "starting_structure": "a measured one from the Crystallography Open Database"}, "ground_state": {"method": "r²SCAN+U", "program": "dft", "energy_above_hull_meV_per_atom": 16, "magnetic_order": "antiferromagnetic"}, "notes_on_the_results": {"notes": ["By Löwdin's projections, O1's p orbital along the axis of Vzz holds 1.65 electrons, and the two across it 1.80 each on average; O2's p orbital along the axis of Vzz holds 1.65 electrons, and the two across it 1.80 each on average. These counts move charge from anions to cations, so they compare only between sites with like neighbours, and to about 0.03 electron. In our tests an imbalance of under 0.2 electron followed the gradient poorly.", "The gradients are those of the magnetic state, whose order, uneven filling of the orbitals or slight distortion can give a site a gradient or an asymmetry that the structure's symmetry forbids. Where it makes a site's atoms differ, the largest is given. Vzz runs from −0.30 to −0.22 at Si. An NQR line leaves out the hyperfine field of that order, which would split it.", "The remaining notes are on the crystal's structure and ground state.", "The crystal's structure is within 0.1 Å of space group Fd-3m.", "The crystal's relaxation began in space group Fd-3m with 14 atoms in the primitive cell, and didn't keep that symmetry.", "The crystal lies 16 meV per atom above another structure of this formula, a measured one (COD 9000469) in space group Pnma.", "The lowest calculated mixture of competing phases rests on the fitted energy of Fe, with which that metal's compounds are usually off by 0.1 eV for each of its atoms, and seldom by over 0.3. Alloys and other metal-rich compounds of Fe are left out in r²SCAN+U, and one of them might lower the mixture.", "The electrons with a U may settle in several states, and this is the lowest that a search found in this cell."]}, "run_times": {"this_property": ["r²SCAN+U single point with electric field gradients (28 atoms, 196 k-points, spin-polarised): 67 s on 16 vCPUs (AMD EPYC).", "r²SCAN+U single point (28 atoms, 196 k-points, spin-polarised): 77 s on 16 vCPUs (AMD EPYC).", "Together these used 38 vCPU-minutes."]}}